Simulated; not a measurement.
{"formula": "C20H24N4O6", "space_group": "P-1", "property": "relaxed structure and formation energy", "method": {"name": "r²SCAN+rVV10", "program": "dft", "known_error": "On molecular and organic crystals with hydrogen in our tests, none with a Hubbard U, it put 14 formation energies 0.1 eV per atom below their measured enthalpies, and made volumes 5% too small, on average. Its competing phases and elements may have used any of our builds. Put on one zero, their energies agreed within 0.13 meV per atom in nine of ten, but about one magnetic run in fifty ended in another state."}, "notes": ["The hull is built from a list of measured and predicted phases of these elements, in the same method. Most of those were relaxed by a learned potential and then loosely by DFT, which in a few left the potential's cell as it was.", "The formation energy leaves out zero-point energy, which matters with so much hydrogen, and in our tests those of compounds rich in N–H bonds lay 0.06 to 0.19 eV per atom below their measured enthalpies.", "The cohesive energy is relative to free atoms, and not to free molecules.", "An organic compound can lie far above the hull and still keep, since its bonds change only over high barriers.", "The groups are judged by their atoms' distances, and leave out bonds to metals.", "A label such as C1 counts that element's sites, in the structure's order.", "The formation energy is relative to graphite, H₂ molecules, O₂ molecules and N₂ molecules.", "Our list of phases has no other structure of this formula, so none was compared.", "In a crystal of molecules, the gap in r²SCAN+rVV10 was typically 35 to 45% narrower than by G₀W₀ in our tests."], "structure": {"cell": {"a": 4.99, "b": 6.818, "c": 14.5, "alpha": 79.43, "beta": 88.99, "gamma": 81.15}, "sites": [["C", "2i", 0.0287, 0.2428, 0.0845], ["C", "2i", 0.0674, 0.4329, 0.7161], ["C", "2i", 0.0922, 0.4309, 0.0253], ["C", "2i", 0.0714, 0.2409, 0.7681], ["C", "2i", 0.2541, 0.7619, 0.6846], ["C", "2i", 0.2583, 0.5484, 0.7361], ["C", "2i", 0.3356, 0.7868, 0.4231], ["C", "2i", 0.4156, 0.7707, 0.5238], ["C", "2i", 0.4401, 0.2685, 0.8549], ["C", "2i", 0.4472, 0.4635, 0.8071], ["H", "2i", 0.0786, 0.8526, 0.2423], ["H", "2i", 0.0849, 0.5064, 0.3383], ["H", "2i", 0.0171, 0.7908, 0.561], ["H", "2i", 0.0893, 0.8578, 0.7131], ["H", "2i", 0.1163, 0.8058, 0.4137], ["H", "2i", 0.2279, 0.9515, 0.8921], ["H", "2i", 0.3016, 0.4538, 0.0285], ["H", "2i", 0.4146, 0.9147, 0.3811], ["H", "2i", 0.4022, 0.45, 0.1755], ["H", "2i", 0.4139, 0.8027, 0.0898], ["H", "2i", 0.4444, 0.8132, 0.6972], ["H", "2i", 0.4295, 0.6504, 0.3987], ["O", "2i", 0.1839, 0.1522, 0.1485], ["O", "2i", 0.2008, 0.8123, 0.9358], ["O", "2i", 0.3438, 0.254, 0.451], ["N", "2i", 0.2096, 0.7849, 0.5844], ["N", "2i", 0.2544, 0.1591, 0.836]], "relaxed_in": "r²SCAN+rVV10", "before_relaxation": {"source": "a measured one from the Crystallography Open Database", "space_group": "P-1", "cell": {"a": 4.972, "b": 7.005, "c": 15.101, "alpha": 77.03, "beta": 89.41, "gamma": 82.32}, "sites": [["C", "2i", 0.0224, 0.2487, 0.0867], ["C", "2i", 0.0854, 0.4213, 0.7141], ["C", "2i", 0.0868, 0.4351, 0.0282], ["C", "2i", 0.0897, 0.2326, 0.7667], ["C", "2i", 0.2637, 0.7482, 0.6813], ["C", "2i", 0.2679, 0.5387, 0.7344], ["C", "2i", 0.3434, 0.7844, 0.4305], ["C", "2i", 0.4239, 0.7659, 0.5271], ["C", "2i", 0.441, 0.2684, 0.8541], ["C", "2i", 0.4488, 0.4573, 0.8049], ["H", "2i", 0.0381, 0.8462, 0.2474], ["H", "2i", 0.0406, 0.5302, 0.3353], ["H", "2i", 0.0517, 0.7953, 0.5641], ["H", "2i", 0.1186, 0.8335, 0.705], ["H", "2i", 0.1475, 0.7814, 0.4262], ["H", "2i", 0.2144, 0.9221, 0.9053], ["H", "2i", 0.2671, 0.4643, 0.0312], ["H", "2i", 0.3886, 0.9096, 0.3937], ["H", "2i", 0.4196, 0.4676, 0.1803], ["H", "2i", 0.4328, 0.7843, 0.0969], ["H", "2i", 0.4389, 0.7933, 0.6916], ["H", "2i", 0.4411, 0.6742, 0.4081], ["O", "2i", 0.1658, 0.1638, 0.1516], ["O", "2i", 0.2012, 0.8082, 0.9363], ["O", "2i", 0.3384, 0.2564, 0.448], ["N", "2i", 0.2197, 0.7737, 0.5855], ["N", "2i", 0.2613, 0.1551, 0.8355]]}}, "values": {"formation_energy_eV_per_atom": -0.296, "energy_above_hull_meV_per_atom": 172, "cohesive_energy_eV_per_atom": 4.86, "band_gap_eV": 3.4, "gap_is_direct": true, "least_direct_gap_eV": 3.4, "density_g_per_cm3": 1.44, "volume_Å3_per_atom": 8.87, "magnetic_order": "none", "covalent_groups_of_non_metals_per_formula_unit": {"C4H4O4": 1, "C8H10N2O": 2}, "dimensions_of_bonding": 0, "is_polar": false, "nearest_neighbours_Å": {"H–N": 1.02, "H–O": 1.07, "C–H": 1.08, "C–O": 1.23, "C–C": 1.33, "C–N": 1.34}, "neighbours": {"C1": "2 O at 1.23 and 1.31 Å (125° apart) and 1 C at 1.48 Å", "C2, C3 and C10": "1 H at 1.08 Å and 2 C at 1.33 to 1.48 Å (C–C–C 119 to 124°)", "C4 and C9": "1 H at 1.08 to 1.09 Å, 1 N at 1.34 Å and 1 C at 1.38 to 1.39 Å (N–C–C 122 to 123°)", "C5": "2 H at 1.09 Å (108° apart), 1 N at 1.45 Å and 1 C at 1.51 Å (N–C–C 113°)", "C6": "3 C (2 at 1.39 and 1 at 1.51 Å)", "C7": "3 H at 1.09 Å and 1 C at 1.50 Å", "C8": "1 O at 1.24 Å, 1 N at 1.34 Å and 1 C at 1.50 Å", "H1, H2, H4, H5, H7, H8, H9, H10, H11 and H12": "1 C at 1.08 to 1.09 Å", "H3": "1 N at 1.02 Å, facing 1 O at 1.89 Å (N–H···O 164°)", "H6": "1 O at 1.07 Å, facing 1 N at 1.52 Å (O–H···N 175°)", "O1 and O3": "1 C at 1.23 to 1.24 Å", "O2": "1 H at 1.07 Å and 1 C at 1.31 Å", "N1": "1 H at 1.02 Å and 2 C at 1.34 and 1.45 Å (C–N–C 122°)", "N2": "2 C at 1.34 Å (118° apart)"}, "lowest_mixture_of_other_formulas": [{"formula": "NH3·H2O", "space_group": "Pbca", "share_of_atoms": 0.518, "formation_energy_eV_per_atom": -0.675}, {"formula": "C", "share_of_atoms": 0.37}, {"formula": "H2O", "space_group": "R-3", "share_of_atoms": 0.111, "formation_energy_eV_per_atom": -1.067, "structure_is_from": "the Materials Project"}], "energy_above_that_mixture_meV_per_atom": 172}, "measured": ["Measured at 173 K: a = 4.972 Å, b = 7.005 Å, c = 15.101 Å, α = 77.03°, β = 89.41° and γ = 82.32° (CrystEngComm, 2007; COD 7202554). The relaxed volume is 5.7% smaller. In the measured cell, the relaxed fractional coordinates put every atom but H within 0.13 Å of its measured place, and every H within 0.27 Å. A measured place of H is often rough, above all where it was found with X-rays, which hardly see H and put it too near the atom that it is bonded to."], "notes_on_the_results": {"notes": ["DFT reaches this structure both by itself and after a learned potential has taken the relaxation's first steps. No distortion of lower symmetry was looked for, except any that an order of spins or orbitals brings, so the crystal may be unstable against one.", "Its volume ends 6% smaller than in the measured structure from which it began. The calculation leaves out thermal and zero-point expansion.", "The strongest bonds, judged by their lengths, form separate C₈H₁₀ON₂ and C₄H₄O₄ groups, and the shortest contact between those is H–N at 1.52 Å. Between atoms other than H it is O–N at 2.58 Å.", "No moments survive from a start with parallel spins.", "The band gap is direct, at Γ. The conduction bands are as low at the zone-boundary point k = (0, 0, 0.5), to within 0.01 eV. Here k is in the reciprocal axes of the conventional cell."]}, "run_times": {"relaxation_and_ground_state": ["The learned potential PET-MAD, first guess at the structure, which DFT may not use (54 atoms): 61 s on 4 vCPUs (AMD EPYC).", "r²SCAN+rVV10 single point, 2 runs (54 atoms, 24 k-points, spin-polarised): 15 s each on 16 vCPUs (Intel Xeon).", "r²SCAN+rVV10 relaxation, 4 runs (54 atoms): from 14 s (24 k-points, 2 steps) to 32 s (24 k-points, 17 steps) on 16 vCPUs (Intel Xeon), summing to 1.7 min.", "r²SCAN+rVV10 single point with band energies, 2 runs (54 atoms, 24 k-points): 12 s (bands at 29 k-points) and 22 s (bands at 82 k-points) on 16 vCPUs (Intel Xeon).", "Together these used 48 vCPU-minutes."]}}